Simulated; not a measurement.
{"formula": "UNi4Zn", "space_group": "F-43m", "property": "a calculation that gave no result", "of": {"calculation": "a metal's optical spectrum", "settings": {"wavelength": 633, "thickness": 10, "windows": true}}, "method": {"name": "a metal's optical spectrum, for the crystal as relaxed in r²SCAN", "program": "dft"}, "notes": ["The remaining notes are on the crystal's structure and ground state.", "A partly filled 5f shell has several states in r²SCAN, and a calculation can end in one that is up to 0.1 eV per atom above the lowest, with another gap and another ranking of the magnetic orders. In our tests, r²SCAN's volumes for metals with moments on uranium ran from 4% too small to 7% too large.", "DFT can miss strong correlation in the 5f bands of uranium, so the real states at the Fermi level may be quite different.", "r²SCAN can give a metal moments that are too large, or that the real one lacks, and can choose the wrong order."], "caution": "The crystal's structure or ground state is in some doubt; see the notes after the results.", "structure": {"cell": {"a": 6.833}, "sites": [["U", "4a", 0, 0, 0], ["Ni", "16e", 0.6238, 0.6238, 0.6238], ["Zn", "4c", 0.25, 0.25, 0.25]], "relaxed_in": "r²SCAN", "starting_structure": "a calculated one from the Materials Project"}, "ground_state": {"method": "r²SCAN", "program": "dft", "energy_above_hull_meV_per_atom": 0, "magnetic_order": "antiferromagnetic"}, "notes_on_the_results": {"notes": ["It was stopped before it finished.", "The remaining notes are on the crystal's structure and ground state.", "The ground state's moments on uranium are the spins alone, without the orbital moments that spin–orbit coupling brings. The real moments on uranium, and their order, may be quite different, and in many such metals they vanish.", "In its magnetic order, a distortion strains the crystal by up to 0.4% and shifts atoms by up to 0.02 Å, which is averaged out in the structure that is given."]}, "run_times": {"this_calculation": ["r²SCAN single point with independent-particle optics, unfinished (12 atoms, 500 k-points, 115 empty bands, spin-polarised): 5.0 h on 16 vCPUs (AMD EPYC)."]}}